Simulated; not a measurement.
{"material": "amorphous Sc₀.₅Si₀.₅O₁.₅N₀.₁₇ on GaN", "family": "amorphous insulators on GaN and silicon carbide", "design": {"channel": "GaN", "host": "Sc", "guest": "Si", "share": 0.5, "nitrogen": 0.1}, "what": "one periodic stack of amorphous Sc₀.₅Si₀.₅O₁.₅N₀.₁₇ and GaN(0001), with two interfaces", "formula": "Ga120Sc22H18N128O74Si22", "method": "Quenched from the melt with the learned potential PET-MAD, and partly relaxed in r²SCAN with the channel's inner planes held. The barriers use this stack's line-up, HSE06 edges for the channel, and dielectric-dependent PBE0 edges for the vibrating glass. The channel is two mirrored halves, whose backs are capped with hydrogen and face each other across a gap.", "check_against_measurements": {"summary": "Barriers for holes were compared with 18 photoemission values from three groups, mostly of simple oxides on GaN. A change of insulator within one group's values was 0.63 eV off, against 1.03 eV for predicting no change, but among the metal oxides alone it was hardly better than predicting no change. Barriers for electrons failed the same check (1.6 eV off, no better than no change), and oxynitrides, the interface's own dipole and the other properties are unchecked.", "properties": {"barrier for holes": {"bar": "missed, with an error in a change of 0.63 eV, where 0.5 was allowed and predicting no change gives 1.03", "least_change_taken_as_resolved": "0.65 eV"}}, "failed": {"barrier for electrons": "an error in a change of 1.63 eV, against a bar of 0.50 and 1.60 for predicting no change"}}, "known_limit": "Against 12 measured cases on GaN and SiC, ten of this method's conduction edges were within about 0.8 eV, as often high as low. MgO's was about 3 eV too low, and that of an oxide of Al and Ti 1.5 eV too high. So a change in the barrier for electrons between insulators was no better than predicting none.", "caveats": ["By our own rule, a cell is partly crystallised if its cations' strongest Bragg peak is over half a perfect crystal's. Glassy ones have 0.15 to 0.4 of it, and some lie between.", "The hybrid's gaps of these glasses can miss those of real films by about 2 eV either way. Silica's is 9.9 eV against a measured 8.9 (Afanas'ev and Stesmans, 2000), and MgO's barriers on GaN are 2.3 eV for holes and 0.1 for electrons, against a measured 1.2 and 2.8 (Supardan and colleagues, 2019)."], "against_photoemission": "This very pair wasn't compared. In the check's SiO₂ on GaN, the barrier for holes is within 0.1 eV of the median of 2 series of measurements (whose values span 1.2 eV). Nitrogen moves the valence edge, and this design may miss by another amount.", "quench_ps": 13.8, "partly_crystallised": false, "strongest_bragg_peak_of_the_cations": 0.217, "barriers_ev": {"electrons": 2.318, "holes": 1.091}, "r2scan_gap_at_one_k_point_ev": 1.904, "largest_force_left_ev_angstrom": 0.085, "structure_from_learned_potential": {"lattice_angstrom": [[9.567, 5.524, 0.0], [-9.567, 5.524, 0.0], [0.0, 0.0, 46.732]], "sites_fractional": [["Ga", 0.0028, 0.5023, 0.5973], ["Ga", 0.1695, 0.8364, 0.5988], ["Ga", 0.0033, 0.0006, 0.6015], ["Ga", 0.1653, 0.3301, 0.6045], ["Ga", 0.3241, 0.662, 0.6019], ["Ga", 0.3385, 0.1684, 0.6029], ["Ga", 0.5003, 0.5018, 0.5989], ["Ga", 0.6602, 0.8296, 0.6011], ["Ga", 0.4988, 0.0008, 0.5961], ["Ga", 0.668, 0.3343, 0.5966], ["Ga", 0.834, 0.6676, 0.6027], ["Ga", 0.8315, 0.1634, 0.601], ["N", 0.1685, 0.6701, 0.5854], ["N", 0.334, 0.0043, 0.5853], ["N", 0.1705, 0.1681, 0.5883], ["N", 0.3279, 0.4955, 0.5875], ["N", 0.4951, 0.8295, 0.5868], ["N", 0.5002, 0.3354, 0.5862], ["N", 0.6691, 0.6695, 0.5868], ["N", 0.8313, 0.9953, 0.5882], ["N", 0.6706, 0.1676, 0.585], ["N", 0.8339, 0.5027, 0.586], ["N", 0.9991, 0.8327, 0.5871], ["N", 0.0002, 0.3296, 0.5878], ["Ga", 0.1681, 0.6679, 0.5442], ["Ga", 0.3328, 0.0012, 0.5442], ["Ga", 0.1678, 0.1675, 0.546], ["Ga", 0.3315, 0.4987, 0.5456], ["Ga", 0.4992, 0.8316, 0.5448], ["Ga", 0.4988, 0.3331, 0.5446], ["Ga", 0.6677, 0.6674, 0.5451], ["Ga", 0.8331, 0.9989, 0.5455], ["Ga", 0.6682, 0.167, 0.5438], ["Ga", 0.8336, 0.5014, 0.5444], ["Ga", 0.9993, 0.8331, 0.5453], ["Ga", 0.0007, 0.332, 0.5454], ["N", 0.0, 0.5, 0.5311], ["N", 0.1667, 0.8333, 0.5311], ["N", 0.0, 0.0, 0.5311], ["N", 0.1667, 0.3333, 0.5311], ["N", 0.3333, 0.6667, 0.5311], ["N", 0.3333, 0.1667, 0.5311], ["N", 0.5, 0.5, 0.5311], ["N", 0.6667, 0.8333, 0.5311], ["N", 0.5, 0.0, 0.5311], ["N", 0.6667, 0.3333, 0.5311], ["N", 0.8333, 0.6667, 0.5311], ["N", 0.8333, 0.1667, 0.5311], ["Ga", 0.0, 0.5, 0.4892], ["Ga", 0.1667, 0.8333, 0.4892], ["Ga", 0.0, 0.0, 0.4892], ["Ga", 0.1667, 0.3333, 0.4892], ["Ga", 0.3333, 0.6667, 0.4892], ["Ga", 0.3333, 0.1667, 0.4892], ["Ga", 0.5, 0.5, 0.4892], ["Ga", 0.6667, 0.8333, 0.4892], ["Ga", 0.5, 0.0, 0.4892], ["Ga", 0.6667, 0.3333, 0.4892], ["Ga", 0.8333, 0.6667, 0.4892], ["Ga", 0.8333, 0.1667, 0.4892], ["N", 0.1667, 0.6667, 0.4755], ["N", 0.3333, 1.0, 0.4755], ["N", 0.1667, 0.1667, 0.4755], ["N", 0.3333, 0.5, 0.4755], ["N", 0.5, 0.8333, 0.4755], ["N", 0.5, 0.3333, 0.4755], ["N", 0.6667, 0.6667, 0.4755], ["N", 0.8333, 1.0, 0.4755], ["N", 0.6667, 0.1667, 0.4755], ["N", 0.8333, 0.5, 0.4755], ["N", 0.0, 0.8333, 0.4755], ["N", 1.0, 0.3333, 0.4755], ["Ga", 0.1667, 0.6667, 0.4337], ["Ga", 0.3333, 1.0, 0.4337], ["Ga", 0.1667, 0.1667, 0.4337], ["Ga", 0.3333, 0.5, 0.4337], ["Ga", 0.5, 0.8333, 0.4337], ["Ga", 0.5, 0.3333, 0.4337], ["Ga", 0.6667, 0.6667, 0.4337], ["Ga", 0.8333, 1.0, 0.4337], ["Ga", 0.6667, 0.1667, 0.4337], ["Ga", 0.8333, 0.5, 0.4337], ["Ga", 0.0, 0.8333, 0.4337], ["Ga", 1.0, 0.3333, 0.4337], ["N", 0.0, 0.5, 0.42], ["N", 0.1667, 0.8333, 0.42], ["N", 0.0, 0.0, 0.42], ["N", 0.1667, 0.3333, 0.42], ["N", 0.3333, 0.6667, 0.42], ["N", 0.3333, 0.1667, 0.42], ["N", 0.5, 0.5, 0.42], ["N", 0.6667, 0.8333, 0.42], ["N", 0.5, 0.0, 0.42], ["N", 0.6667, 0.3333, 0.42], ["N", 0.8333, 0.6667, 0.42], ["N", 0.8333, 0.1667, 0.42], ["Ga", 0.0, 0.5, 0.3781], ["Ga", 0.1667, 0.8333, 0.3781], ["Ga", 0.0, 0.0, 0.3781], ["Ga", 0.1667, 0.3333, 0.3781], ["Ga", 0.3333, 0.6667, 0.3781], ["Ga", 0.3333, 0.1667, 0.3781], ["Ga", 0.5, 0.5, 0.3781], ["Ga", 0.6667, 0.8333, 0.3781], ["Ga", 0.5, 0.0, 0.3781], ["Ga", 0.6667, 0.3333, 0.3781], ["Ga", 0.8333, 0.6667, 0.3781], ["Ga", 0.8333, 0.1667, 0.3781], ["N", 0.1667, 0.6667, 0.3644], ["N", 0.3333, 1.0, 0.3644], ["N", 0.1667, 0.1667, 0.3644], ["N", 0.3333, 0.5, 0.3644], ["N", 0.5, 0.8333, 0.3644], ["N", 0.5, 0.3333, 0.3644], ["N", 0.6667, 0.6667, 0.3644], ["N", 0.8333, 1.0, 0.3644], ["N", 0.6667, 0.1667, 0.3644], ["N", 0.8333, 0.5, 0.3644], ["N", 0.0, 0.8333, 0.3644], ["N", 1.0, 0.3333, 0.3644], ["H", 0.3333, 1.0, 0.3426], ["H", 0.1667, 0.1667, 0.3426], ["H", 0.3333, 0.5, 0.3426], ["H", 0.5, 0.8333, 0.3426], ["H", 0.6667, 0.6667, 0.3426], ["H", 0.6667, 0.1667, 0.3426], ["H", 0.8333, 0.5, 0.3426], ["H", 0.0, 0.8333, 0.3426], ["H", 1.0, 0.3333, 0.3426], ["Ga", 0.0007, 0.497, 0.9996], ["Ga", 0.1636, 0.8311, 0.9996], ["Ga", 0.003, 0.9993, 0.0014], ["Ga", 0.1689, 0.3303, 0.0013], ["Ga", 0.3338, 0.6629, 0.001], ["Ga", 0.3388, 0.159, 0.9988], ["Ga", 0.4971, 0.4953, 0.9998], ["Ga", 0.6646, 0.8294, 0.9988], ["Ga", 0.4911, 0.985, 0.9979], ["Ga", 0.6678, 0.3347, 0.997], ["Ga", 0.8366, 0.6686, 0.0014], ["Ga", 0.8322, 0.1636, 0.0064], ["N", 0.1673, 0.6642, 0.0129], ["N", 0.3333, 0.9932, 0.0147], ["N", 0.173, 0.1651, 0.0133], ["N", 0.3345, 0.4985, 0.0149], ["N", 0.4999, 0.8278, 0.0146], ["N", 0.5016, 0.3309, 0.0126], ["N", 0.6644, 0.6631, 0.0129], ["N", 0.8315, 0.9961, 0.0137], ["N", 0.6617, 0.1617, 0.0109], ["N", 0.8327, 0.4974, 0.0134], ["N", 0.0008, 0.8325, 0.0158], ["N", 0.0002, 0.3287, 0.0146], ["Ga", 0.1671, 0.6673, 0.0551], ["Ga", 0.333, 0.9989, 0.0555], ["Ga", 0.1684, 0.1663, 0.0552], ["Ga", 0.3343, 0.5006, 0.056], ["Ga", 0.5, 0.833, 0.0556], ["Ga", 0.5, 0.3328, 0.0548], ["Ga", 0.6662, 0.6662, 0.0551], ["Ga", 0.8329, 0.9976, 0.0561], ["Ga", 0.6635, 0.1659, 0.0551], ["Ga", 0.833, 0.4995, 0.0551], ["Ga", 0.0008, 0.833, 0.0563], ["Ga", 0.0015, 0.3343, 0.0564], ["N", 0.0, 0.5, 0.0693], ["N", 0.1667, 0.8333, 0.0693], ["N", 0.0, 0.0, 0.0693], ["N", 0.1667, 0.3333, 0.0693], ["N", 0.3333, 0.6667, 0.0693], ["N", 0.3333, 0.1667, 0.0693], ["N", 0.5, 0.5, 0.0693], ["N", 0.6667, 0.8333, 0.0693], ["N", 0.5, 0.0, 0.0693], ["N", 0.6667, 0.3333, 0.0693], ["N", 0.8333, 0.6667, 0.0693], ["N", 0.8333, 0.1667, 0.0693], ["Ga", 0.0, 0.5, 0.1112], ["Ga", 0.1667, 0.8333, 0.1112], ["Ga", 0.0, 0.0, 0.1112], ["Ga", 0.1667, 0.3333, 0.1112], ["Ga", 0.3333, 0.6667, 0.1112], ["Ga", 0.3333, 0.1667, 0.1112], ["Ga", 0.5, 0.5, 0.1112], ["Ga", 0.6667, 0.8333, 0.1112], ["Ga", 0.5, 0.0, 0.1112], ["Ga", 0.6667, 0.3333, 0.1112], ["Ga", 0.8333, 0.6667, 0.1112], ["Ga", 0.8333, 0.1667, 0.1112], ["N", 0.1667, 0.6667, 0.1248], ["N", 0.3333, 1.0, 0.1248], ["N", 0.1667, 0.1667, 0.1248], ["N", 0.3333, 0.5, 0.1248], ["N", 0.5, 0.8333, 0.1248], ["N", 0.5, 0.3333, 0.1248], ["N", 0.6667, 0.6667, 0.1248], ["N", 0.8333, 1.0, 0.1248], ["N", 0.6667, 0.1667, 0.1248], ["N", 0.8333, 0.5, 0.1248], ["N", 0.0, 0.8333, 0.1248], ["N", 1.0, 0.3333, 0.1248], ["Ga", 0.1667, 0.6667, 0.1667], ["Ga", 0.3333, 1.0, 0.1667], ["Ga", 0.1667, 0.1667, 0.1667], ["Ga", 0.3333, 0.5, 0.1667], ["Ga", 0.5, 0.8333, 0.1667], ["Ga", 0.5, 0.3333, 0.1667], ["Ga", 0.6667, 0.6667, 0.1667], ["Ga", 0.8333, 1.0, 0.1667], ["Ga", 0.6667, 0.1667, 0.1667], ["Ga", 0.8333, 0.5, 0.1667], ["Ga", 0.0, 0.8333, 0.1667], ["Ga", 1.0, 0.3333, 0.1667], ["N", 0.0, 0.5, 0.1804], ["N", 0.1667, 0.8333, 0.1804], ["N", 0.0, 0.0, 0.1804], ["N", 0.1667, 0.3333, 0.1804], ["N", 0.3333, 0.6667, 0.1804], ["N", 0.3333, 0.1667, 0.1804], ["N", 0.5, 0.5, 0.1804], ["N", 0.6667, 0.8333, 0.1804], ["N", 0.5, 0.0, 0.1804], ["N", 0.6667, 0.3333, 0.1804], ["N", 0.8333, 0.6667, 0.1804], ["N", 0.8333, 0.1667, 0.1804], ["Ga", 0.0, 0.5, 0.2223], ["Ga", 0.1667, 0.8333, 0.2223], ["Ga", 0.0, 0.0, 0.2223], ["Ga", 0.1667, 0.3333, 0.2223], ["Ga", 0.3333, 0.6667, 0.2223], ["Ga", 0.3333, 0.1667, 0.2223], ["Ga", 0.5, 0.5, 0.2223], ["Ga", 0.6667, 0.8333, 0.2223], ["Ga", 0.5, 0.0, 0.2223], ["Ga", 0.6667, 0.3333, 0.2223], ["Ga", 0.8333, 0.6667, 0.2223], ["Ga", 0.8333, 0.1667, 0.2223], ["N", 0.1667, 0.6667, 0.236], ["N", 0.3333, 1.0, 0.236], ["N", 0.1667, 0.1667, 0.236], ["N", 0.3333, 0.5, 0.236], ["N", 0.5, 0.8333, 0.236], ["N", 0.5, 0.3333, 0.236], ["N", 0.6667, 0.6667, 0.236], ["N", 0.8333, 1.0, 0.236], ["N", 0.6667, 0.1667, 0.236], ["N", 0.8333, 0.5, 0.236], ["N", 0.0, 0.8333, 0.236], ["N", 1.0, 0.3333, 0.236], ["H", 0.3333, 1.0, 0.2578], ["H", 0.1667, 0.1667, 0.2578], ["H", 0.3333, 0.5, 0.2578], ["H", 0.5, 0.8333, 0.2578], ["H", 0.6667, 0.6667, 0.2578], ["H", 0.6667, 0.1667, 0.2578], ["H", 0.8333, 0.5, 0.2578], ["H", 0.0, 0.8333, 0.2578], ["H", 1.0, 0.3333, 0.2578], ["Si", 0.2138, 0.8629, 0.6708], ["O", 0.148, 0.4947, 0.7965], ["O", 0.8503, 0.5742, 0.9167], ["O", 0.3614, 0.8866, 0.6826], ["Si", 0.4639, 0.6515, 0.6516], ["O", 0.9285, 0.0496, 0.751], ["O", 0.7681, 0.7173, 0.8216], ["O", 0.1945, 0.3613, 0.9634], ["O", 0.7127, 0.3875, 0.8451], ["O", 0.9537, 0.3995, 0.8954], ["Si", 0.9431, 0.7125, 0.8977], ["Sc", 0.9686, 0.8429, 0.6655], ["N", 0.9153, 0.5308, 0.7855], ["N", 0.587, 0.347, 0.9012], ["Si", 0.4906, 0.8068, 0.9454], ["O", 0.3642, 0.0143, 0.9146], ["Sc", 0.9407, 0.3756, 0.7245], ["O", 0.144, 0.2978, 0.6452], ["Sc", 0.2037, 0.1568, 0.6656], ["O", 0.4967, 0.7866, 0.9103], ["O", 0.1912, 0.8676, 0.6372], ["O", 0.8814, 0.0905, 0.8056], ["O", 0.2932, 0.471, 0.9142], ["Sc", 0.3309, 0.4928, 0.7136], ["O", 0.5335, 0.3978, 0.7377], ["Sc", 0.5475, 0.1806, 0.9252], ["N", 0.9509, 0.2924, 0.7649], ["O", 0.8067, 0.81, 0.6907], ["O", 0.4363, 0.6074, 0.8633], ["O", 0.7467, 0.1802, 0.8616], ["Si", 0.3901, 0.2466, 0.7315], ["O", 0.5821, 0.1555, 0.6808], ["Sc", 0.8178, 0.9663, 0.7143], ["O", 0.1713, 0.9707, 0.6854], ["Si", 0.5605, 0.326, 0.866], ["Si", 0.8583, 0.1185, 0.773], ["O", 0.2182, 0.3345, 0.8538], ["O", 0.9083, 0.344, 0.8217], ["O", 0.8071, 0.5977, 0.7417], ["Sc", 0.6128, 0.1163, 0.7219], ["O", 0.0721, 0.8004, 0.7579], ["O", 0.3123, 0.2858, 0.7057], ["O", 0.4042, 0.8918, 0.7393], ["Sc", 0.6457, 0.505, 0.9304], ["O", 0.5245, 0.8922, 0.8223], ["O", 0.0908, 0.723, 0.8897], ["Si", 0.81, 0.8042, 0.8512], ["O", 0.9451, 0.9582, 0.8499], ["O", 0.5749, 0.8925, 0.7032], ["O", 0.2544, 0.1611, 0.7532], ["Sc", 0.6411, 0.0071, 0.6632], ["O", 0.3904, 0.6986, 0.784], ["Sc", 0.9686, 0.23, 0.6707], ["O", 0.9756, 0.8487, 0.9162], ["O", 0.9695, 0.1955, 0.8818], ["Si", 0.3154, 0.966, 0.9468], ["O", 0.6946, 0.0391, 0.7594], ["Si", 0.6951, 0.4519, 0.7266], ["Si", 0.8465, 0.231, 0.8898], ["Sc", 0.5063, 0.912, 0.7804], ["O", 0.7483, 0.1921, 0.9182], ["O", 0.2961, 0.8298, 0.8483], ["O", 0.2994, 0.4484, 0.7559], ["O", 0.0096, 0.5191, 0.6359], ["Si", 0.3285, 0.4813, 0.9474], ["O", 0.63, 0.1636, 0.8107], ["Sc", 0.844, 0.5876, 0.8231], ["O", 0.4963, 0.4145, 0.8503], ["O", 0.3734, 0.5054, 0.8133], ["O", 0.7932, 0.1248, 0.6999], ["O", 0.6844, 0.8152, 0.8682], ["Sc", 0.3751, 0.7099, 0.8318], ["O", 0.4346, 0.1294, 0.7289], ["Sc", 0.1113, 0.2098, 0.734], ["O", 0.024, 0.0079, 0.6411], ["Si", 0.9939, 0.8517, 0.9506], ["O", 0.6058, 0.8099, 0.6428], ["O", 0.7302, 0.3255, 0.7309], ["O", 0.513, 0.5441, 0.6378], ["Si", 0.7454, 0.2628, 0.8327], ["O", 0.3846, 0.1277, 0.962], ["O", 0.2987, 0.6547, 0.708], ["Sc", 0.4415, 0.0215, 0.831], ["O", 0.3636, 0.6452, 0.9591], ["Sc", 0.8636, 0.4134, 0.9329], ["O", 0.8493, 0.7011, 0.8701], ["O", 0.4651, 0.1658, 0.8571], ["Sc", 0.6735, 0.6246, 0.6715], ["N", 0.3769, 0.1844, 0.6436], ["O", 0.856, 0.7074, 0.9631], ["O", 0.3659, 0.9755, 0.79], ["Sc", 0.1442, 0.416, 0.8857], ["O", 0.937, 0.3957, 0.6812], ["N", 0.83, 0.659, 0.6434], ["Si", 0.5234, 0.1795, 0.6504], ["O", 0.1876, 0.5796, 0.8599], ["O", 0.0317, 0.6751, 0.8355], ["Sc", 0.1393, 0.5656, 0.6702], ["Sc", 0.9952, 0.1428, 0.8411], ["O", 0.1233, 0.3712, 0.7077], ["O", 0.8155, 0.133, 0.6409], ["Sc", 0.2624, 0.963, 0.7554], ["Si", 0.3773, 0.4521, 0.8458], ["O", 0.0842, 0.71, 0.6801], ["O", 0.6344, 0.8371, 0.9605], ["N", 0.1507, 0.8583, 0.9597], ["N", 0.3136, 0.639, 0.6426], ["O", 0.9922, 0.9875, 0.9629], ["Si", 0.2994, 0.5292, 0.7843], ["O", 0.0289, 0.567, 0.7337], ["O", 0.4717, 0.4807, 0.9591], ["O", 0.4877, 0.6152, 0.685], ["O", 0.7031, 0.4822, 0.692], ["O", 0.52, 0.0404, 0.635], ["Si", 0.5567, 0.7086, 0.8889], ["Si", 0.9629, 0.6332, 0.7555], ["Si", 0.1452, 0.7019, 0.859], ["O", 0.0179, 0.1017, 0.697], ["O", 0.9956, 0.4704, 0.962], ["O", 0.6762, 0.3521, 0.9572], ["N", 0.4391, 0.9194, 0.959], ["Si", 0.9779, 0.42, 0.7903], ["Sc", 0.8378, 0.4793, 0.6576], ["O", 0.6011, 0.6203, 0.9078], ["Si", 0.4058, 0.8195, 0.709], ["O", 0.6637, 0.3221, 0.6372]]}, "structure_after_r2scan": {"lattice_angstrom": [[9.567, 5.524, 0.0], [-9.567, 5.524, 0.0], [0.0, 0.0, 46.732]], "sites_fractional": [["Ga", 0.0029, 0.5045, 0.5977], ["Ga", 0.1706, 0.8384, 0.5989], ["Ga", 0.0039, 0.0017, 0.6017], ["Ga", 0.1651, 0.3313, 0.6043], ["Ga", 0.3242, 0.6635, 0.602], ["Ga", 0.3392, 0.1704, 0.6027], ["Ga", 0.5005, 0.5037, 0.5991], ["Ga", 0.6605, 0.8314, 0.6012], ["Ga", 0.4991, 0.0025, 0.5964], ["Ga", 0.6684, 0.3357, 0.5966], ["Ga", 0.8344, 0.6699, 0.6029], ["Ga", 0.8318, 0.165, 0.6012], ["N", 0.1687, 0.6716, 0.5854], ["N", 0.3348, 0.0061, 0.5852], ["N", 0.1705, 0.1693, 0.5883], ["N", 0.3282, 0.497, 0.5875], ["N", 0.4958, 0.8314, 0.5869], ["N", 0.5012, 0.3377, 0.5862], ["N", 0.6691, 0.6713, 0.5868], ["N", 0.832, 0.997, 0.5884], ["N", 0.671, 0.169, 0.585], ["N", 0.8341, 0.5043, 0.5861], ["N", 0.0003, 0.8344, 0.5872], ["N", 0.0003, 0.3317, 0.5879], ["Ga", 0.1681, 0.6681, 0.5443], ["Ga", 0.3329, 0.0013, 0.5442], ["Ga", 0.1678, 0.1677, 0.5461], ["Ga", 0.3315, 0.4988, 0.5456], ["Ga", 0.4991, 0.8319, 0.5449], ["Ga", 0.4989, 0.3334, 0.5446], ["Ga", 0.6679, 0.6677, 0.5451], ["Ga", 0.8332, 0.999, 0.5457], ["Ga", 0.6682, 0.1671, 0.5439], ["Ga", 0.8337, 0.5018, 0.5445], ["Ga", 0.9994, 0.8332, 0.5454], ["Ga", 0.0007, 0.3323, 0.5455], ["N", 0.0, 0.5, 0.5311], ["N", 0.1667, 0.8333, 0.5311], ["N", 0.0, 0.0, 0.5311], ["N", 0.1667, 0.3333, 0.5311], ["N", 0.3333, 0.6667, 0.5311], ["N", 0.3333, 0.1667, 0.5311], ["N", 0.5, 0.5, 0.5311], ["N", 0.6667, 0.8333, 0.5311], ["N", 0.5, 0.0, 0.5311], ["N", 0.6667, 0.3333, 0.5311], ["N", 0.8333, 0.6667, 0.5311], ["N", 0.8333, 0.1667, 0.5311], ["Ga", 0.0, 0.5, 0.4892], ["Ga", 0.1667, 0.8333, 0.4892], ["Ga", 0.0, 0.0, 0.4892], ["Ga", 0.1667, 0.3333, 0.4892], ["Ga", 0.3333, 0.6667, 0.4892], ["Ga", 0.3333, 0.1667, 0.4892], ["Ga", 0.5, 0.5, 0.4892], ["Ga", 0.6667, 0.8333, 0.4892], ["Ga", 0.5, 0.0, 0.4892], ["Ga", 0.6667, 0.3333, 0.4892], ["Ga", 0.8333, 0.6667, 0.4892], ["Ga", 0.8333, 0.1667, 0.4892], ["N", 0.1667, 0.6667, 0.4755], ["N", 0.3333, 1.0, 0.4755], ["N", 0.1667, 0.1667, 0.4755], ["N", 0.3333, 0.5, 0.4755], ["N", 0.5, 0.8333, 0.4755], ["N", 0.5, 0.3333, 0.4755], ["N", 0.6667, 0.6667, 0.4755], ["N", 0.8333, 1.0, 0.4755], ["N", 0.6667, 0.1667, 0.4755], ["N", 0.8333, 0.5, 0.4755], ["N", 0.0, 0.8333, 0.4755], ["N", 1.0, 0.3333, 0.4755], ["Ga", 0.1667, 0.6667, 0.4337], ["Ga", 0.3333, 1.0, 0.4337], ["Ga", 0.1667, 0.1667, 0.4337], ["Ga", 0.3333, 0.5, 0.4337], ["Ga", 0.5, 0.8333, 0.4337], ["Ga", 0.5, 0.3333, 0.4337], ["Ga", 0.6667, 0.6667, 0.4337], ["Ga", 0.8333, 1.0, 0.4337], ["Ga", 0.6667, 0.1667, 0.4337], ["Ga", 0.8333, 0.5, 0.4337], ["Ga", 0.0, 0.8333, 0.4337], ["Ga", 1.0, 0.3333, 0.4337], ["N", 0.0, 0.5, 0.42], ["N", 0.1667, 0.8333, 0.42], ["N", 0.0, 0.0, 0.42], ["N", 0.1667, 0.3333, 0.42], ["N", 0.3333, 0.6667, 0.42], ["N", 0.3333, 0.1667, 0.42], ["N", 0.5, 0.5, 0.42], ["N", 0.6667, 0.8333, 0.42], ["N", 0.5, 0.0, 0.42], ["N", 0.6667, 0.3333, 0.42], ["N", 0.8333, 0.6667, 0.42], ["N", 0.8333, 0.1667, 0.42], ["Ga", 0.0, 0.5, 0.3781], ["Ga", 0.1667, 0.8333, 0.3781], ["Ga", 0.0, 0.0, 0.3781], ["Ga", 0.1667, 0.3333, 0.3781], ["Ga", 0.3333, 0.6667, 0.3781], ["Ga", 0.3333, 0.1667, 0.3781], ["Ga", 0.5, 0.5, 0.3781], ["Ga", 0.6667, 0.8333, 0.3781], ["Ga", 0.5, 0.0, 0.3781], ["Ga", 0.6667, 0.3333, 0.3781], ["Ga", 0.8333, 0.6667, 0.3781], ["Ga", 0.8333, 0.1667, 0.3781], ["N", 0.1667, 0.6667, 0.3644], ["N", 0.3333, 1.0, 0.3644], ["N", 0.1667, 0.1667, 0.3644], ["N", 0.3333, 0.5, 0.3644], ["N", 0.5, 0.8333, 0.3644], ["N", 0.5, 0.3333, 0.3644], ["N", 0.6667, 0.6667, 0.3644], ["N", 0.8333, 1.0, 0.3644], ["N", 0.6667, 0.1667, 0.3644], ["N", 0.8333, 0.5, 0.3644], ["N", 0.0, 0.8333, 0.3644], ["N", 1.0, 0.3333, 0.3644], ["H", 0.3333, 1.0, 0.3426], ["H", 0.1667, 0.1667, 0.3426], ["H", 0.3333, 0.5, 0.3426], ["H", 0.5, 0.8333, 0.3426], ["H", 0.6667, 0.6667, 0.3426], ["H", 0.6667, 0.1667, 0.3426], ["H", 0.8333, 0.5, 0.3426], ["H", 0.0, 0.8333, 0.3426], ["H", 1.0, 0.3333, 0.3426], ["Ga", 0.9998, 0.4975, 0.9994], ["Ga", 0.1628, 0.8323, 0.9992], ["Ga", 0.0021, 0.0003, 0.0012], ["Ga", 0.1684, 0.3317, 0.001], ["Ga", 0.3336, 0.6644, 0.001], ["Ga", 0.3379, 0.16, 0.9985], ["Ga", 0.4961, 0.4965, 0.9996], ["Ga", 0.664, 0.831, 0.9987], ["Ga", 0.4902, 0.9861, 0.9979], ["Ga", 0.6672, 0.3362, 0.9969], ["Ga", 0.836, 0.6698, 0.0012], ["Ga", 0.8321, 0.1649, 0.0061], ["N", 0.1668, 0.6653, 0.0127], ["N", 0.3325, 0.9944, 0.0146], ["N", 0.1725, 0.1663, 0.0131], ["N", 0.3341, 0.4999, 0.0148], ["N", 0.4993, 0.8291, 0.0146], ["N", 0.5006, 0.332, 0.0124], ["N", 0.6637, 0.6642, 0.0127], ["N", 0.8309, 0.997, 0.0137], ["N", 0.6614, 0.163, 0.0109], ["N", 0.8324, 0.4986, 0.0132], ["N", 0.0006, 0.8336, 0.0157], ["N", 0.0003, 0.3299, 0.0145], ["Ga", 0.1671, 0.6674, 0.0549], ["Ga", 0.3328, 0.999, 0.0553], ["Ga", 0.1685, 0.1666, 0.0551], ["Ga", 0.3343, 0.5007, 0.0559], ["Ga", 0.4998, 0.8331, 0.0556], ["Ga", 0.4998, 0.333, 0.0546], ["Ga", 0.666, 0.6663, 0.0549], ["Ga", 0.8328, 0.9978, 0.056], ["Ga", 0.6634, 0.1661, 0.055], ["Ga", 0.8329, 0.4998, 0.0549], ["Ga", 0.0007, 0.8331, 0.0562], ["Ga", 0.0016, 0.3345, 0.0563], ["N", 0.0, 0.5, 0.0693], ["N", 0.1667, 0.8333, 0.0693], ["N", 0.0, 0.0, 0.0693], ["N", 0.1667, 0.3333, 0.0693], ["N", 0.3333, 0.6667, 0.0693], ["N", 0.3333, 0.1667, 0.0693], ["N", 0.5, 0.5, 0.0693], ["N", 0.6667, 0.8333, 0.0693], ["N", 0.5, 0.0, 0.0693], ["N", 0.6667, 0.3333, 0.0693], ["N", 0.8333, 0.6667, 0.0693], ["N", 0.8333, 0.1667, 0.0693], ["Ga", 0.0, 0.5, 0.1112], ["Ga", 0.1667, 0.8333, 0.1112], ["Ga", 0.0, 0.0, 0.1112], ["Ga", 0.1667, 0.3333, 0.1112], ["Ga", 0.3333, 0.6667, 0.1112], ["Ga", 0.3333, 0.1667, 0.1112], ["Ga", 0.5, 0.5, 0.1112], ["Ga", 0.6667, 0.8333, 0.1112], ["Ga", 0.5, 0.0, 0.1112], ["Ga", 0.6667, 0.3333, 0.1112], ["Ga", 0.8333, 0.6667, 0.1112], ["Ga", 0.8333, 0.1667, 0.1112], ["N", 0.1667, 0.6667, 0.1248], ["N", 0.3333, 1.0, 0.1248], ["N", 0.1667, 0.1667, 0.1248], ["N", 0.3333, 0.5, 0.1248], ["N", 0.5, 0.8333, 0.1248], ["N", 0.5, 0.3333, 0.1248], ["N", 0.6667, 0.6667, 0.1248], ["N", 0.8333, 1.0, 0.1248], ["N", 0.6667, 0.1667, 0.1248], ["N", 0.8333, 0.5, 0.1248], ["N", 0.0, 0.8333, 0.1248], ["N", 1.0, 0.3333, 0.1248], ["Ga", 0.1667, 0.6667, 0.1667], ["Ga", 0.3333, 1.0, 0.1667], ["Ga", 0.1667, 0.1667, 0.1667], ["Ga", 0.3333, 0.5, 0.1667], ["Ga", 0.5, 0.8333, 0.1667], ["Ga", 0.5, 0.3333, 0.1667], ["Ga", 0.6667, 0.6667, 0.1667], ["Ga", 0.8333, 1.0, 0.1667], ["Ga", 0.6667, 0.1667, 0.1667], ["Ga", 0.8333, 0.5, 0.1667], ["Ga", 0.0, 0.8333, 0.1667], ["Ga", 1.0, 0.3333, 0.1667], ["N", 0.0, 0.5, 0.1804], ["N", 0.1667, 0.8333, 0.1804], ["N", 0.0, 0.0, 0.1804], ["N", 0.1667, 0.3333, 0.1804], ["N", 0.3333, 0.6667, 0.1804], ["N", 0.3333, 0.1667, 0.1804], ["N", 0.5, 0.5, 0.1804], ["N", 0.6667, 0.8333, 0.1804], ["N", 0.5, 0.0, 0.1804], ["N", 0.6667, 0.3333, 0.1804], ["N", 0.8333, 0.6667, 0.1804], ["N", 0.8333, 0.1667, 0.1804], ["Ga", 0.0, 0.5, 0.2223], ["Ga", 0.1667, 0.8333, 0.2223], ["Ga", 0.0, 0.0, 0.2223], ["Ga", 0.1667, 0.3333, 0.2223], ["Ga", 0.3333, 0.6667, 0.2223], ["Ga", 0.3333, 0.1667, 0.2223], ["Ga", 0.5, 0.5, 0.2223], ["Ga", 0.6667, 0.8333, 0.2223], ["Ga", 0.5, 0.0, 0.2223], ["Ga", 0.6667, 0.3333, 0.2223], ["Ga", 0.8333, 0.6667, 0.2223], ["Ga", 0.8333, 0.1667, 0.2223], ["N", 0.1667, 0.6667, 0.236], ["N", 0.3333, 1.0, 0.236], ["N", 0.1667, 0.1667, 0.236], ["N", 0.3333, 0.5, 0.236], ["N", 0.5, 0.8333, 0.236], ["N", 0.5, 0.3333, 0.236], ["N", 0.6667, 0.6667, 0.236], ["N", 0.8333, 1.0, 0.236], ["N", 0.6667, 0.1667, 0.236], ["N", 0.8333, 0.5, 0.236], ["N", 0.0, 0.8333, 0.236], ["N", 1.0, 0.3333, 0.236], ["H", 0.3333, 1.0, 0.2578], ["H", 0.1667, 0.1667, 0.2578], ["H", 0.3333, 0.5, 0.2578], ["H", 0.5, 0.8333, 0.2578], ["H", 0.6667, 0.6667, 0.2578], ["H", 0.6667, 0.1667, 0.2578], ["H", 0.8333, 0.5, 0.2578], ["H", 0.0, 0.8333, 0.2578], ["H", 1.0, 0.3333, 0.2578], ["Si", 0.2174, 0.8712, 0.6708], ["O", 0.1474, 0.5033, 0.7968], ["O", 0.8471, 0.5763, 0.9165], ["O", 0.3634, 0.8924, 0.683], ["Si", 0.463, 0.6553, 0.6516], ["O", 0.9311, 0.0597, 0.7512], ["O", 0.7657, 0.7223, 0.8215], ["O", 0.1939, 0.3643, 0.9632], ["O", 0.708, 0.3936, 0.8447], ["O", 0.9498, 0.4028, 0.8951], ["Si", 0.9392, 0.7146, 0.8977], ["Sc", 0.9699, 0.8474, 0.6667], ["N", 0.9161, 0.5398, 0.7848], ["N", 0.5844, 0.3506, 0.9012], ["Si", 0.4907, 0.8114, 0.9455], ["O", 0.3616, 0.0154, 0.9142], ["Sc", 0.9412, 0.3829, 0.7248], ["O", 0.1418, 0.299, 0.6447], ["Sc", 0.2047, 0.1626, 0.6654], ["O", 0.498, 0.7936, 0.9104], ["O", 0.1995, 0.8739, 0.637], ["O", 0.8841, 0.0995, 0.806], ["O", 0.292, 0.4772, 0.914], ["Sc", 0.3307, 0.4994, 0.714], ["O", 0.5338, 0.4064, 0.7375], ["Sc", 0.5436, 0.1832, 0.9249], ["N", 0.9517, 0.3015, 0.7652], ["O", 0.8065, 0.8172, 0.6909], ["O", 0.4352, 0.6171, 0.8637], ["O", 0.7407, 0.1867, 0.8615], ["Si", 0.3911, 0.2548, 0.7316], ["O", 0.5831, 0.161, 0.6809], ["Sc", 0.8189, 0.9742, 0.7148], ["O", 0.1754, 0.9791, 0.6852], ["Si", 0.5582, 0.3345, 0.8658], ["Si", 0.8608, 0.1282, 0.7733], ["O", 0.2184, 0.3435, 0.854], ["O", 0.9035, 0.3538, 0.8216], ["O", 0.8066, 0.6061, 0.7414], ["Sc", 0.613, 0.1236, 0.7224], ["O", 0.0728, 0.8093, 0.7568], ["O", 0.312, 0.2918, 0.7058], ["O", 0.4088, 0.9026, 0.7396], ["Sc", 0.6428, 0.5087, 0.9303], ["O", 0.5227, 0.9007, 0.8233], ["O", 0.0871, 0.7258, 0.8898], ["Si", 0.8091, 0.8079, 0.8512], ["O", 0.9476, 0.9599, 0.8497], ["O", 0.5767, 0.898, 0.7034], ["O", 0.2568, 0.1708, 0.7535], ["Sc", 0.6412, 0.0118, 0.6636], ["O", 0.3887, 0.7094, 0.7847], ["Sc", 0.9692, 0.2361, 0.6711], ["O", 0.9723, 0.8512, 0.916], ["O", 0.9647, 0.199, 0.8809], ["Si", 0.3135, 0.9677, 0.9465], ["O", 0.6977, 0.0482, 0.7595], ["Si", 0.6955, 0.4594, 0.7266], ["Si", 0.8421, 0.2343, 0.8894], ["Sc", 0.5106, 0.9241, 0.7815], ["O", 0.7445, 0.1944, 0.9178], ["O", 0.2925, 0.8375, 0.8486], ["O", 0.3012, 0.4599, 0.7562], ["O", 0.009, 0.5251, 0.636], ["Si", 0.327, 0.4855, 0.9472], ["O", 0.627, 0.1682, 0.8104], ["Sc", 0.8418, 0.5927, 0.8224], ["O", 0.4983, 0.4279, 0.8507], ["O", 0.3732, 0.5146, 0.8136], ["O", 0.7944, 0.1325, 0.7001], ["O", 0.6861, 0.8225, 0.8683], ["Sc", 0.3726, 0.7181, 0.8321], ["O", 0.4359, 0.1379, 0.7288], ["Sc", 0.1128, 0.2164, 0.7339], ["O", 0.0267, 0.009, 0.6411], ["Si", 0.9922, 0.8528, 0.9504], ["O", 0.6052, 0.8141, 0.6428], ["O", 0.7303, 0.3331, 0.7311], ["O", 0.5131, 0.5488, 0.6377], ["Si", 0.7413, 0.2692, 0.8325], ["O", 0.3797, 0.1295, 0.9615], ["O", 0.3002, 0.6622, 0.7085], ["Sc", 0.4372, 0.0282, 0.8315], ["O", 0.363, 0.6492, 0.959], ["Sc", 0.8604, 0.4155, 0.9329], ["O", 0.8458, 0.703, 0.87], ["O", 0.4587, 0.176, 0.8563], ["Sc", 0.6739, 0.6324, 0.6719], ["N", 0.3778, 0.1894, 0.6433], ["O", 0.8548, 0.7083, 0.9629], ["O", 0.366, 0.9825, 0.7902], ["Sc", 0.1413, 0.4224, 0.8855], ["O", 0.9388, 0.403, 0.6812], ["N", 0.8301, 0.6647, 0.6436], ["Si", 0.5239, 0.1838, 0.6505], ["O", 0.1849, 0.586, 0.8598], ["O", 0.0298, 0.6821, 0.8352], ["Sc", 0.1394, 0.5739, 0.6705], ["Sc", 0.998, 0.145, 0.8414], ["O", 0.1232, 0.3771, 0.708], ["O", 0.8157, 0.137, 0.6411], ["Sc", 0.2645, 0.971, 0.7555], ["Si", 0.3774, 0.4627, 0.8462], ["O", 0.0851, 0.7193, 0.6798], ["O", 0.6339, 0.8399, 0.9605], ["N", 0.1487, 0.8585, 0.9592], ["N", 0.3123, 0.6418, 0.6425], ["O", 0.991, 0.9885, 0.9629], ["Si", 0.2993, 0.5399, 0.7847], ["O", 0.0273, 0.5753, 0.7327], ["O", 0.4703, 0.4844, 0.9588], ["O", 0.4864, 0.6193, 0.685], ["O", 0.7036, 0.4884, 0.692], ["O", 0.5207, 0.0445, 0.6351], ["Si", 0.5577, 0.716, 0.8889], ["Si", 0.9632, 0.6421, 0.7549], ["Si", 0.142, 0.7081, 0.8589], ["O", 0.0184, 0.1072, 0.6969], ["O", 0.9926, 0.4688, 0.9619], ["O", 0.6732, 0.3538, 0.9569], ["N", 0.4394, 0.9241, 0.9588], ["Si", 0.9775, 0.4286, 0.7905], ["Sc", 0.8364, 0.4827, 0.6581], ["O", 0.6001, 0.6252, 0.9075], ["Si", 0.4083, 0.8269, 0.7097], ["O", 0.665, 0.3254, 0.6371]]}, "definitions": "The barrier for holes is the channel's valence edge less the insulator's, and that for electrons is the insulator's conduction edge less the channel's. By our own rule, the glass's valence edge passes over one filled level for every 20 anions, which in oxides usually puts it 0.2 to 0.7 eV under the highest, and with nitrogen can put it further. Its conduction edge passes over up to as many empty levels that are spread over fewer than ten atoms.", "run_times": ["r²SCAN and HSE06 on the channel's crystal (4 atoms): 11 s on 16 vCPUs (Intel Xeon).", "melt, quench and vibrations of the glass with PET-MAD, 6 runs (112 atoms): 2,454 to 2,756 s each on 4 vCPUs (AMD EPYC).", "r²SCAN relaxation of the glass in the DFT code, 6 runs (112 atoms): 258 to 457 s each on 16 vCPUs (Intel Xeon).", "levels of the glass in the DFT code, once with HSE06 and twice with dielectric-dependent PBE0, 6 runs (112 atoms): 338 to 766 s each on 16 vCPUs (Intel Xeon).", "melt and quench of the insulator on the channel with PET-MAD, 10 runs (294 atoms): 1,019 to 3,264 s each on 16 vCPUs (AMD EPYC, Intel Xeon).", "r²SCAN relaxation of the stack in the DFT code, 10 runs (384 atoms): 346 to 936 s each on 16 vCPUs (Intel Xeon)."]}